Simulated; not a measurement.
{"formula": "MgHg4Se5", "space_group": "I-4m2", "property": "effective masses", "method": {"name": "HSE06 with spin–orbit coupling and without phonons, as the bare bands' conductivity masses, averaged over each edge's carriers at 300 K", "program": "dft"}, "caution": "Some of these results are doubtful; see the notes after them.", "values": {"electron_mass_mₑ": 0.053, "electron_mass_in_the_lightest_direction_mₑ": 0.049, "electron_mass_in_the_heaviest_direction_mₑ": 0.063, "electron_density_of_states_mass_mₑ": 0.046, "effective_density_of_conduction_states_at_300_K_per_cm3": 2.5e+17, "hole_mass_mₑ": 0.78, "hole_mass_in_the_lightest_direction_mₑ": 0.65, "hole_mass_in_the_heaviest_direction_mₑ": 1.3, "hole_density_of_states_mass_mₑ": 0.64, "effective_density_of_valence_states_at_300_K_per_cm3": 1.3e+19}, "structure": {"cell": {"a": 4.322, "c": 30.379}, "sites": [["Mg", "2a", 0, 0, 0], ["Hg", "4e", 0, 0, 0.199], ["Hg", "4e", 0, 0, 0.403], ["Se", "2c", 0, 0.5, 0.25], ["Se", "4f", 0, 0.5, 0.0457], ["Se", "4f", 0, 0.5, 0.6481]], "relaxed_in": "r²SCAN+rVV10", "starting_structure": "a calculated one, made by putting other elements into a structure from the Materials Project or the Crystallography Open Database and relaxing it with the learned potential PET-OMat"}, "ground_state": {"method": "r²SCAN+rVV10", "program": "dft", "energy_above_hull_meV_per_atom": 31, "magnetic_order": "none"}, "notes_on_the_results": {"notes": ["Electrons at 300 K, from the DFT code's levels in HSE06, with spin–orbit coupling. The sums are on a k-mesh of 161,376 points, which is filled where there are carriers. HSE06's levels were found at 45 distinct points, and give a gap of 0.31 eV. The electrons lie in one valley at Γ.", "Over all their valleys, the conductivity mass is 0.049 mₑ in the ab plane and 0.063 along c, with a harmonic mean of 0.053. The density-of-states mass is 0.046 mₑ, and so the complexity factor is 0.8, which is that mass over the conductivity mass's harmonic mean in all three directions, both unrounded, to the power 3/2. Among the calculated states within 0.1 eV of the edge, the next band lies at least 2.08 eV higher at the same wavevector.", "By our limits, HSE06 was made self-consistent on a thinned k-mesh here. In our tests such a mesh left light masses up to 7% off where the direct gap was under 0.8 eV.", "The least direct gap is only 0.31 eV. Light masses often go nearly as that gap, and then share HSE06's error in it. Their mean at 300 K can be well above the mass at the edge itself.", "Holes at 300 K, from the DFT code's levels in HSE06, with spin–orbit coupling. The sums are on a k-mesh of 35,280 points, which is filled where there are carriers. HSE06's levels were found at 378 distinct points, and give a gap of 0.31 eV. The holes lie in one valley at Γ.", "Over all their valleys, the conductivity mass is 0.65 mₑ in the ab plane and 1.26 along c, with a harmonic mean of 0.78. The density-of-states mass is 0.64 mₑ, and so the complexity factor is 0.7, which is that mass over the conductivity mass's harmonic mean in all three directions, both unrounded, to the power 3/2. Among the calculated states within 0.1 eV of the edge, the next band lies at least 0.06 eV lower at the same wavevector.", "These values aren't quite converged: between two k-meshes the masses differ by up to 6%, and the complexity factors by up to 8%.", "The remaining notes are on the crystal's structure and ground state.", "The ground state's bands, in r²SCAN+rVV10, touch or overlap only slightly, and that functional can close a real gap."], "on_the_method": {"known_error": "We have no test on so narrow a gap, and in our tests on 15 crystals without moments and with gaps over 1 eV, HSE06's electron masses were typically 10% from the measured ones, while holes' are less sure."}}, "run_times": {"this_property": ["HSE06 single point (10 atoms, 49 k-points): 22 s on 16 vCPUs (AMD EPYC).", "HSE06 single point with band energies (10 atoms, 49 k-points, bands at 3 k-points): 44 s on 16 vCPUs (AMD EPYC).", "r²SCAN single point with band energies, 2 runs (10 atoms, 25 k-points, bands at 31 k-points): 23 s each on 4 vCPUs (AMD EPYC).", "HSE06+SOC single point with band energies, 66 runs (10 atoms, 25 k-points): from 2.1 min (bands at 1 k-point) to 4.5 min (bands at 8 k-points) on 32 vCPUs, summing to 3.7 h.", "Together these used 120 vCPU-hours."]}}